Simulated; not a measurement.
{"formula": "CaGe2O5", "space_group": "C2/c", "property": "point defect", "of": {"defect": "Ge on Ca's site"}, "method": {"name": "r²SCAN supercell at one k-point, searched from several starting structures in PBEsol, corrected for its size, and set against HSE06's band edges", "program": "VASP 6.6.1, with our DFT code for the band edges and the permittivity, and pydefect 0.10.1 for the correction"}, "notes": ["Charges from +2 to 0 were calculated, in a supercell of 80 atoms whose images lie 9.8 Å apart. There, at one mean-value k-point, away from Γ, VASP relaxed eleven defect structures with PBEsol, and then, with r²SCAN, the best at each charge that the defect held. A relaxation stops, often at its first step in the second functional, once it is predicted to gain under 4 meV more in the first or 8 meV in the second, and that gain is counted. One that runs out of steps may have up to 50 meV left. The size correction (after Kumagai and Oba) uses a static permittivity of 10.7 to 12.2 by axis.", "The remaining notes are on the crystal's structure and ground state.", "A measured crystal that otherwise matches it is reported with a distortion to a lower symmetry, which the calculated one lacks.", "The gap in r²SCAN is typically 20 to 30% too narrow, by our tests."], "caution": "Some of these results are doubtful; see the notes after them.", "structure": {"cell": {"a": 6.558, "b": 8.786, "c": 6.887, "beta": 113.21}, "sites": [["Ca", "4e", 0, 0.3291, 0.25], ["Ge", "4a", 0, 0, 0], ["Ge", "4e", 0, 0.685, 0.25], ["O", "4e", 0, 0.0689, 0.25], ["O", "8f", 0.1055, 0.202, 0.6017], ["O", "8f", 0.1934, 0.44, 0.9267]], "relaxed_in": "r²SCAN", "starting_structure": "a calculated one from the Materials Project"}, "values": {"host_band_gap_eV": 4.63, "stable_charges": [2, 0], "further_charges_may_be_stable": true, "transition_levels": [{"charges": "+2/0", "above_valence_band_eV": 1.76, "below_conduction_band_eV": 2.86}], "formation_energy_with_fermi_level_at_valence_band_top_eV": {"+2": -2.35, "+1": -0.42, "0": 1.18}, "formation_energy_with_fermi_level_in_mid_gap_eV": 1.18, "growth_for_these_energies": {"favours_the_defect": "most", "chemical_potentials_from_elements_at_0_K_eV": {"Ge": 0.0, "Ca": -4.63}, "in_equilibrium_with": ["elemental Ge", "solid GeO₂ from the Materials Project"]}, "opposite_growth": {"chemical_potentials_from_elements_at_0_K_eV": {"Ge": -3.39, "Ca": -5.99}, "in_equilibrium_with": ["O₂ gas at 1000 K and 1 bar", "solid CaGeO₃ from the Materials Project"], "adds_to_formation_energy_eV": 2.02}, "capture_of_a_carrier": {"charge_before": 2, "captures": "electron", "zero_phonon_line_eV": 2.7, "relaxation_energy_eV": 1.76, "mean_phonon_energy_meV": 38, "huang_rhys_factor": 46.6, "classical_barrier_to_nonradiative_capture_eV": 0.12, "emission_peak_if_radiative_eV": 0.94, "emission_width_at_300_K_eV": 0.77}}, "ground_state": {"method": "r²SCAN", "program": "our DFT code", "energy_above_hull_meV_per_atom": 0, "magnetic_order": "none"}, "notes_on_the_results": {"notes": ["Aligned by the mean electrostatic potential, HSE06's valence-band top lies 0.84 eV below r²SCAN's, and its conduction-band bottom 0.33 eV above r²SCAN's, whose gap is 3.46 eV with the supercell's settings. Unless it is said below, a deep level stays put while those edges move, so its depth changes by that edge's shift.", "The level (+2/0) takes more than one electron at once (negative U), and there the charge +1 lies 0.16 eV higher.", "At a charge of +2, it has 6 O at 1.87 to 2.18 Å, where Ca had 7 O at 2.29 to 2.50 Å (of which 1 O is now 3.34 Å away), and lies 0.4 Å off the site, and one O atom has moved 0.8 Å towards the defect's site. At a charge of 0, it has 5 O at 1.94 to 2.37 Å, where Ca had 7 O at 2.29 to 2.50 Å (of which 2 O are now 2.88 Å away), and lies 0.3 Å off the site.", "At a charge of +2 the defect can capture an electron from the conduction-band bottom, which frees 2.70 eV. The atoms then move, by 4.5 amu^½ Å in mass-weighted distance, and give 1.76 eV to phonons, so the emission peaks at 0.94 eV. Of that relaxation, 0.32 eV is the correction for the cell's size, mostly for the ions' polarisation beyond it. The motion and its forces are only those within the cell. By the forces that set off that motion, the phonons' mean energy is 38 meV, and so the Huang–Rhys factor is 47. That makes the band 0.61 eV wide at half its height in the cold, and 0.77 eV at 300 K. The two states' parabolas cross 0.12 eV up, which is the classical barrier to capture without light. Any error in HSE06's gap passes into these energies. This capture is at the level (+2/+1), 1.93 eV above the valence-band top and 2.70 eV below the conduction-band bottom. That isn't among the levels above, since the state at a charge of +1 misses being stable by 0.16 eV where it comes nearest. In that state, with one unpaired electron and 42% of the atoms' spin on one Ge, it has 6 O at 1.88 to 2.63 Å, where Ca had 7 O at 2.29 to 2.50 Å (of which 1 O is now 3.16 Å away), and lies 0.4 Å off the site. Stiff modes rule the phonons' mean energy, so the Huang–Rhys factor is a lower bound. In our tests in GaN, this method's emission peaks were 0.15 to 0.9 eV too low.", "No run was made at a negative charge, since the search stops where PBEsol shows no level of the defect's own for more electrons, so such a state isn't ruled out.", "O₂ is taken as no richer than at 1000 K and 1 bar, and all else is at 0 K. With the Fermi level less than 1.17 eV above the valence-band top its energy is below zero, so it would form until it had pushed the Fermi level back.", "Only the nearest neighbours are listed, so longer bonds may be left out. HSE06 often makes so wide a gap too narrow, by a few tenths of an eV or, in the widest, by over 2 eV, so levels may lie further from one edge or both than is given, and one just inside the true gap may be missed. The edges' error also passes into the formation energies of charged states, and of those with a shallow or localised carrier.", "Another form of this crystal is 2 meV per atom lower, so this one may be unstable to a distortion that this supercell can't hold."], "on_the_method": {"known_error": "This sort of defect wasn't checked systematically, but donors' levels deeper than 0.1 eV were 0.4 eV from measured ones on average, and anion vacancies' 0.6 eV; formation energies were 0.5 eV off for Schottky and Frenkel pairs, nearly all in halides, and a like calculation of neutral oxygen vacancies was 0.8 eV off."}}, "run_times": {"this_property": ["Our DFT code, r²SCAN single point (16 atoms, 48 k-points): 11 s on 4 vCPUs (Intel Xeon).", "Our DFT code, HSE06 single point with band energies (16 atoms, 30 k-points, bands at 1 k-point): 35 s on 16 vCPUs (Intel Xeon).", "Our DFT code, r²SCAN single point with band energies (16 atoms, 135 k-points, bands at 4 k-points): 22 s on 4 vCPUs (Intel Xeon).", "Our DFT code, r²SCAN DFPT Γ-point phonons, permittivity and Born charges with their ground state (16 atoms, 48 k-points, further k-points of its own for the field's response): 35 s on 16 vCPUs (AMD EPYC).", "pydefect, finite-size charge corrections, 10 runs: 2 s each on 4 vCPUs (AMD EPYC), summing to 20 s.", "Its runs, timed or not, include those on the perfect crystal, and any on an element, but not those behind its hull of competing phases."]}}